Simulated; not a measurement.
{"formula": "Ca3AuGa2", "space_group": "Cmmm", "property": "electric field gradients and quadrupole couplings", "method": {"name": "r²SCAN", "program": "dft", "known_error": "These runs use's own PAW data, which differ from the ground state's."}, "notes": ["The gradients are for atoms at rest. Vzz is the tensor's principal value of largest size. A coupling is the size of eQVzz/h, for the isotope's tabulated quadrupole moment Q (Stone, IAEA, INDC(NDS)-0833, 2021). A site's number counts its element's sites in the structure's order.", "Spin–orbit coupling is left out, which can move the gradients at and beside Au. In our tests it moved some heavy elements' by next to nothing, and Bi's in Bi₂Se₃ by over half."], "caution": "Some of these results are doubtful; see the notes after them.", "structure": {"cell": {"a": 5.112, "b": 15.49, "c": 3.642}, "sites": [["Ca", "2a", 0, 0, 0], ["Ca", "4i", 0, 0.3391, 0], ["Au", "2c", 0.5, 0, 0.5], ["Ga", "4j", 0, 0.1756, 0.5]], "relaxed_in": "r²SCAN", "starting_structure": "a calculated one from the Alexandria database"}, "values": {"sites": {"Ca1": {"Vzz_1e21_V_per_m2": 0.5, "asymmetry": 0.59, "isotope": "43Ca", "quadrupole_coupling_size_MHz": 0.494, "highest_NQR_line_MHz": 0.102}, "Ca2": {"Vzz_1e21_V_per_m2": 0.4, "asymmetry": 0.65, "isotope": "43Ca", "quadrupole_coupling_size_MHz": 0.399, "highest_NQR_line_MHz": 0.082}, "Au": {"Vzz_1e21_V_per_m2": 2.86, "asymmetry": 0.45, "Vzz_axis": "along b", "isotope": "197Au", "quadrupole_coupling_size_MHz": 37.9, "highest_NQR_line_MHz": 19.6}, "Ga": {"Vzz_1e21_V_per_m2": -0.69, "asymmetry": 0.48, "isotope": "69Ga", "quadrupole_coupling_size_MHz": 2.86, "highest_NQR_line_MHz": 1.49}}}, "ground_state": {"method": "r²SCAN", "program": "dft", "energy_above_hull_meV_per_atom": 51, "magnetic_order": "none"}, "notes_on_the_results": {"notes": ["At Au, a coarser mesh of k-points changes the gradient by 23%.", "By Löwdin's projections in the DFT code, Au's d orbitals hold 9.69 electrons, and dxy + dx²−y² − (dxz + dyz)/2 − dz² is 0.00, with z along the axis of Vzz. These counts move charge from anions to cations, so they compare only between sites with like neighbours, and to about 0.03 electron. A positive imbalance makes Vzz more positive, but uneven p orbitals, which aren't counted, often outweigh it.", "The gradient at Au is less sure than the known error says. Those of linear gold(I) were 11 to 38% too small, and those of square-planar gold(III) up to 1.9 mm/s off, most of all where the measured one is near zero.", "At Ca1, Ca2 and Ga, a coarser mesh of k-points may change the gradient by up to a quarter, or by 0.04 × 10²¹ V/m² where it is small."]}, "run_times": {"this_property": ["r²SCAN single point with electric field gradients (6 atoms, 2,720 k-points): 32 s on 4 vCPUs (Intel Xeon).", "r²SCAN single point with electric field gradients on a coarser k-mesh as a check (6 atoms, 1,296 k-points): 17 s on 4 vCPUs (Intel Xeon).", "r²SCAN single point (6 atoms, 640 k-points): 26 s on 4 vCPUs (AMD EPYC).", "Together these used 5.0 vCPU-minutes."]}}